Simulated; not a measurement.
{"series": "A vacancy on As's site in different crystals, at a charge of +3, as a scatterer of heat", "what_changes": "the host, in order of its own conductivity", "about": "These values are gathered from the members' own records, and the series may have further members that aren't given here. A pair of members is compared in the methods that have both. The methods disagree on it if two put it in opposite orders, each by more than any stated margin, and it's otherwise too close to tell if one is within that margin. Signs are counted likewise. A percentage is null where the mean size is within the margin. Agreement between methods doesn't show that they're right.", "quantities": [{"quantity": "the thermal resistivity that 1e20 defects per cm³ add at 300 K, in m K/kW", "methods_and_checks": ["Each value is from VASP's force constants in that method, our T-matrix for one defect, and phono3py's Boltzmann equation, with our own sum over the three lowest branches. HSE06 and PBEsol take part of their force constants from r²SCAN, so the three aren't independent. Scattering by free carriers is left out, and for dopants that give them the measured added resistivity is typically four times r²SCAN's. For other impurities r²SCAN's is typically off by a factor of 1.6, either way. Both missed our pass mark of 1.5. Defects nearly always lower the conductivity, so the tally of signs says little here."], "members": [{"member": "InAs", "r²SCAN": 68.6, "HSE06": 61.4, "PBEsol": 77.0}, {"member": "GaAs", "r²SCAN": 37.1, "HSE06": 35.1, "PBEsol": 39.8}, {"member": "AlAs", "r²SCAN": 35.9, "HSE06": 36.3, "PBEsol": 40.2}], "agreement": {"all methods": {"on_each_member's_sign": {"agree": 3, "disagree": 0}, "on_each_pair's_order": {"agree": 2, "disagree": 1}}, "HSE06 against r²SCAN": {"on_each_member's_sign": {"agree": 3, "disagree": 0}, "on_each_pair's_order": {"agree": 2, "disagree": 1}, "mean_difference": -2.93, "mean_absolute_difference_as_percent_of_the_mean_size": 6.8, "mean_absolute_difference_in_changes_between_members_as_percent_of_their_mean_size": 23.2}, "PBEsol against r²SCAN": {"on_each_member's_sign": {"agree": 3, "disagree": 0}, "on_each_pair's_order": {"agree": 2, "disagree": 1}, "mean_difference": 5.13, "mean_absolute_difference_as_percent_of_the_mean_size": 10.9, "mean_absolute_difference_in_changes_between_members_as_percent_of_their_mean_size": 17.4}}}, {"quantity": "the fall in the conductivity, as a mean over directions, at 300 K with 1e20 defects per cm³, in per cent", "methods_and_checks": ["Each value is from VASP's force constants in that method, our T-matrix for one defect, and phono3py's Boltzmann equation, with our own sum over the three lowest branches. HSE06 and PBEsol take part of their force constants from r²SCAN, so the three aren't independent. Scattering by free carriers is left out, and for dopants that give them the measured added resistivity is typically four times r²SCAN's. For other impurities r²SCAN's is typically off by a factor of 1.6, either way. Both missed our pass mark of 1.5. Defects nearly always lower the conductivity, so the tally of signs says little here."], "members": [{"member": "InAs", "r²SCAN": 63.4, "HSE06": 63.6, "PBEsol": 62.4}, {"member": "GaAs", "r²SCAN": 61.6, "HSE06": 62.2, "PBEsol": 59.5}, {"member": "AlAs", "r²SCAN": 78.2, "HSE06": 78.3, "PBEsol": 73.9}], "agreement": {"margin": 1.0, "all methods": {"on_each_member's_sign": {"agree": 3, "disagree": 0}, "on_each_pair's_order": {"agree": 3, "disagree": 0}}, "HSE06 against r²SCAN": {"on_each_member's_sign": {"agree": 3, "disagree": 0}, "on_each_pair's_order": {"agree": 3, "disagree": 0}, "mean_difference": 0.3, "mean_absolute_difference_as_percent_of_the_mean_size": 0.4, "mean_absolute_difference_in_changes_between_members_as_percent_of_their_mean_size": 3.0}, "PBEsol against r²SCAN": {"on_each_member's_sign": {"agree": 3, "disagree": 0}, "on_each_pair's_order": {"agree": 3, "disagree": 0}, "mean_difference": -2.47, "mean_absolute_difference_as_percent_of_the_mean_size": 3.6, "mean_absolute_difference_in_changes_between_members_as_percent_of_their_mean_size": 19.9}}}]}